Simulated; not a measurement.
{"formula": "CsGeB3O7", "space_group": "Pna2_1", "property": "the gap and the moments in a hybrid functional", "method": {"name": "a hybrid functional, starting from the crystal as relaxed in r²SCAN", "program": "dft", "settings": {"hybrid": "r2SCAN0"}, "run_in": "r²SCAN0", "as_run": ["The DFT code calculated the crystal as relaxed in r²SCAN, with no atom moved, in r²SCAN0, which has 25% exact exchange at every range, with the rest of exchange and correlation from r²SCAN."], "in_general": "Bands and any moments are made self-consistent in the hybrid from the ground state's magnetic order, with atoms held and without spin–orbit coupling. The less a crystal screens, the more exact exchange it needs. In our tests against 125 nonmagnetic solids' measured gaps, HSE06 was mostly nearer where PBE0 gave under 5 eV, which averaged 0.5 too wide. PBE0 was nearer above. Beyond 6.5 eV both fell short. The DFT code gives the levels and the moments, and our own scripts find the band edges among them."}, "notes": ["The DFT code calculated the crystal as relaxed in r²SCAN, with no atom moved, in r²SCAN0, which has 25% exact exchange at every range, with the rest of exchange and correlation from r²SCAN."], "structure": {"cell": {"a": 9.58, "b": 9.855, "c": 7.018}, "sites": [["Cs", "4a", 0.0035, 0.1723, 0], ["Ge", "4a", 0.2275, 0.3891, 0.4876], ["B", "4a", 0.0411, 0.718, 0.9531], ["B", "4a", 0.1517, 0.5644, 0.1919], ["B", "4a", 0.1733, 0.509, 0.8612], ["O", "4a", 0.0744, 0.6741, 0.1477], ["O", "4a", 0.0932, 0.6159, 0.8129], ["O", "4a", 0.1043, 0.8507, 0.9147], ["O", "4a", 0.1095, 0.2625, 0.4307], ["O", "4a", 0.1856, 0.5459, 0.3802], ["O", "4a", 0.1997, 0.4767, 0.0523], ["O", "4a", 0.2356, 0.4222, 0.7346]], "relaxed_in": "r²SCAN", "starting_structure": "a measured one from the Crystallography Open Database"}, "values": {"band_gap_by_r²SCAN0_in_eV": 7.85}, "notes_on_the_results": {"notes": ["Band gap (r²SCAN0): 7.85 eV, direct, at Γ. r²SCAN's own gap is 5.52 eV, and direct."]}, "run_times": {"this_calculation": ["r²SCAN0 single point with band energies (48 atoms, 12 k-points, bands at 6 k-points): 2.4 min on 32 vCPUs (Intel Xeon)."]}}